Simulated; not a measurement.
{"material": "amorphous Pr₀.₇La₀.₃O₀.₉₁N₀.₃₉ on GaN", "family": "amorphous insulators on GaN and silicon carbide", "design": {"channel": "GaN", "host": "Pr", "guest": "La", "share": 0.3, "nitrogen": 0.3}, "what": "one cell of amorphous Pr₀.₇La₀.₃O₀.₉₁N₀.₃₉", "formula": "La12Pr28N16O36", "method": "Quenched from the melt with the learned potential PET-MAD, which also gave the vibrations, and relaxed with its cell in r²SCAN (our DFT code). The gap with vibrations is from one snapshot, so its difference from the gap at rest is noisy. A gap is at Γ. It passes over one filled level for every 20 anions, and up to as many empty ones that are spread over fewer than ten atoms. The optical permittivity is from r²SCAN in VASP.", "check_against_measurements": {"summary": "Barriers for holes were compared with 18 photoemission values from three groups, mostly of simple oxides on GaN. A change of insulator within one group's values was 0.63 eV off, against 1.03 eV for predicting no change, but among the metal oxides alone it was hardly better than predicting no change. Barriers for electrons failed the same check (1.6 eV off, no better than no change), and oxynitrides, the interface's own dipole and the other properties are unchecked.", "properties": {"barrier for holes": {"bar": "missed, with an error in a change of 0.63 eV, where 0.5 was allowed and predicting no change gives 1.03", "least_change_taken_as_resolved": "0.65 eV"}}, "failed": {"barrier for electrons": "an error in a change of 1.63 eV, against a bar of 0.50 and 1.60 for predicting no change"}}, "known_limit": "Against 12 measured cases on GaN and SiC, ten of this method's conduction edges were within about 0.8 eV, as often high as low. MgO's was about 3 eV too low, and that of an oxide of Al and Ti 1.5 eV too high. So a change in the barrier for electrons between insulators was no better than predicting none. Where our DFT code holds a lanthanide's 4f shell in the core, it uses pslibrary's PAW files with an added f projector. That projector was set by agreement with VASP, so a repeat in VASP isn't wholly independent.", "caveats": ["The learned potential treated Pr as La. DFT has Pr with its 4f shell in the core, so the edges leave out any 4f levels.", "By our own rule, a cell is partly crystallised if its cations' strongest Bragg peak is over half a perfect crystal's. Glassy ones have 0.15 to 0.4 of it, and some lie between.", "The hybrid's gaps of these glasses can miss those of real films by about 2 eV either way. Silica's is 9.9 eV against a measured 8.9 (Afanas'ev and Stesmans, 2000), and MgO's barriers on GaN are 2.3 eV for holes and 0.1 for electrons, against a measured 1.2 and 2.8 (Supardan and colleagues, 2019)."], "quench_ps": 13.8, "partly_crystallised": false, "density_g_cm3": 6.13, "optical_permittivity_zz": 5.321, "gap_ev": {"r2scan": 2.234, "hse06": 2.878, "dielectric_dependent_pbe0": 3.167, "dielectric_dependent_pbe0_with_vibrations": 2.905}, "cations": {"La": {"anions_around": 5.5, "median_bond_angstrom": 2.453}, "Pr": {"anions_around": 5.5, "median_bond_angstrom": 2.444}}, "largest_force_left_ev_angstrom": 0.062, "structure_from_learned_potential": {"lattice_angstrom": [[12.065, 0.0, 0.0], [0.0, 12.065, 0.0], [0.0, 0.0, 12.065]], "sites_fractional": [["Pr", 0.4014, 0.1013, 0.0133], ["La", 0.3592, 0.3906, 0.8392], ["Pr", 0.5396, 0.9856, 0.7466], ["N", 0.0217, 0.2479, 0.8275], ["Pr", 0.1977, 0.8798, 0.1473], ["Pr", 0.0858, 0.0917, 0.4922], ["N", 0.381, 0.7313, 0.0737], ["O", 0.0548, 0.8811, 0.5045], ["La", 0.0738, 0.3767, 0.9787], ["Pr", 0.6667, 0.7169, 0.7084], ["Pr", 0.3642, 0.1054, 0.3122], ["Pr", 0.3394, 0.366, 0.1551], ["N", 0.9108, 0.1032, 0.6123], ["N", 0.7045, 0.4553, 0.0411], ["Pr", 0.005, 0.6455, 0.1331], ["Pr", 0.3636, 0.6273, 0.6727], ["O", 0.4518, 0.2401, 0.4529], ["La", 0.5826, 0.3633, 0.3516], ["N", 0.0939, 0.7501, 0.9898], ["O", 0.6502, 0.732, 0.1201], ["O", 0.9592, 0.5414, 0.3043], ["O", 0.8553, 0.9955, 0.9143], ["La", 0.0659, 0.3915, 0.3533], ["Pr", 0.3234, 0.6478, 0.324], ["N", 0.472, 0.2116, 0.1673], ["Pr", 0.8018, 0.5058, 0.533], ["La", 0.059, 0.3731, 0.6726], ["O", 0.7311, 0.9563, 0.1546], ["N", 0.7127, 0.2705, 0.2343], ["Pr", 0.0335, 0.917, 0.9122], ["O", 0.2335, 0.2807, 0.2947], ["La", 0.5947, 0.3458, 0.6786], ["La", 0.101, 0.1629, 0.1884], ["O", 0.4634, 0.4121, 0.0047], ["Pr", 0.7187, 0.8743, 0.9778], ["O", 0.4116, 0.4689, 0.3125], ["N", 0.1878, 0.5399, 0.443], ["Pr", 0.0487, 0.6906, 0.4097], ["O", 0.0371, 0.9944, 0.1098], ["O", 0.7156, 0.5124, 0.3386], ["O", 0.7117, 0.2938, 0.8331], ["N", 0.1792, 0.4694, 0.8219], ["Pr", 0.3152, 0.3935, 0.4705], ["Pr", 0.6189, 0.2889, 0.0364], ["O", 0.9563, 0.5354, 0.9672], ["O", 0.9768, 0.8204, 0.7522], ["N", 0.3953, 0.1904, 0.7933], ["O", 0.4041, 0.9826, 0.5809], ["O", 0.678, 0.5151, 0.6966], ["Pr", 0.0436, 0.6497, 0.802], ["O", 0.9272, 0.5214, 0.7061], ["Pr", 0.8311, 0.2063, 0.4648], ["La", 0.8552, 0.1508, 0.7971], ["O", 0.7377, 0.7193, 0.5157], ["O", 0.1941, 0.0522, 0.6611], ["O", 0.227, 0.7374, 0.7514], ["O", 0.7042, 0.6745, 0.8903], ["O", 0.233, 0.242, 0.0135], ["O", 0.9439, 0.3753, 0.506], ["La", 0.5022, 0.8564, 0.1704], ["Pr", 0.826, 0.4188, 0.1924], ["O", 0.0005, 0.3297, 0.1577], ["O", 0.1857, 0.4948, 0.1094], ["Pr", 0.9034, 0.9457, 0.2541], ["La", 0.6543, 0.0818, 0.2722], ["La", 0.5082, 0.8478, 0.4876], ["Pr", 0.7113, 0.6969, 0.3101], ["N", 0.486, 0.7929, 0.71], ["Pr", 0.2492, 0.6149, 0.9839], ["O", 0.3395, 0.7497, 0.5026], ["O", 0.185, 0.2667, 0.5535], ["O", 0.4129, 0.5987, 0.8592], ["Pr", 0.8637, 0.9154, 0.5822], ["O", 0.8939, 0.7605, 0.2591], ["O", 0.2355, 0.9723, 0.9216], ["Pr", 0.2239, 0.8708, 0.6098], ["N", 0.3554, 0.987, 0.153], ["O", 0.5089, 0.9753, 0.3446], ["N", 0.6919, 0.343, 0.5219], ["Pr", 0.7941, 0.4869, 0.8658], ["N", 0.5309, 0.9423, 0.9392], ["La", 0.1932, 0.14, 0.8367], ["N", 0.795, 0.0112, 0.4006], ["N", 0.1498, 0.7244, 0.259], ["Pr", 0.3751, 0.8226, 0.8941], ["O", 0.4106, 0.4299, 0.6473], ["O", 0.1766, 0.0356, 0.322], ["Pr", 0.3545, 0.1616, 0.6065], ["O", 0.5149, 0.736, 0.3312], ["O", 0.9969, 0.1916, 0.353], ["Pr", 0.5616, 0.5969, 0.0117], ["O", 0.7078, 0.9156, 0.7114]]}, "structure_after_r2scan": {"lattice_angstrom": [[12.443, 0.036, 0.293], [0.036, 12.183, -0.062], [0.293, -0.062, 11.466]], "sites_fractional": [["Pr", 0.4002, 0.0949, 0.9761], ["La", 0.3675, 0.3816, 0.8355], ["Pr", 0.5882, 0.9911, 0.7359], ["N", 0.023, 0.2565, 0.8404], ["Pr", 0.1746, 0.8818, 0.1821], ["Pr", 0.1038, 0.0804, 0.4929], ["N", 0.3947, 0.6947, 0.1057], ["O", 0.0511, 0.8815, 0.5088], ["La", 0.0807, 0.3923, 0.9816], ["Pr", 0.6537, 0.7085, 0.6911], ["Pr", 0.3507, 0.108, 0.2776], ["Pr", 0.3431, 0.365, 0.1422], ["N", 0.9254, 0.0939, 0.6264], ["N", 0.7, 0.4568, 0.0434], ["Pr", 0.9948, 0.6542, 0.1603], ["Pr", 0.3051, 0.5948, 0.6663], ["O", 0.4557, 0.2277, 0.4176], ["La", 0.5871, 0.37, 0.3603], ["N", 0.089, 0.761, 0.017], ["O", 0.6383, 0.7355, 0.1197], ["O", 0.9618, 0.5615, 0.3508], ["O", 0.848, 0.9957, 0.9581], ["La", 0.0619, 0.4012, 0.3464], ["Pr", 0.3484, 0.6423, 0.2984], ["N", 0.4524, 0.2022, 0.127], ["Pr", 0.8133, 0.5091, 0.5218], ["La", 0.0649, 0.3989, 0.661], ["O", 0.6721, 0.9619, 0.1848], ["N", 0.7002, 0.2721, 0.2303], ["Pr", 0.0237, 0.9222, 0.9324], ["O", 0.2303, 0.2816, 0.2911], ["La", 0.6065, 0.3444, 0.6878], ["La", 0.0915, 0.1653, 0.1852], ["O", 0.4722, 0.4136, 0.9908], ["Pr", 0.7128, 0.8573, 0.9674], ["O", 0.4086, 0.4608, 0.3071], ["N", 0.1774, 0.5031, 0.5108], ["Pr", 0.0909, 0.6842, 0.4504], ["O", 0.0293, 0.0003, 0.1259], ["O", 0.7153, 0.5232, 0.3393], ["O", 0.7297, 0.2915, 0.8359], ["N", 0.185, 0.4892, 0.8109], ["Pr", 0.3112, 0.3715, 0.4647], ["Pr", 0.6196, 0.2837, 0.035], ["O", 0.9513, 0.5434, 0.9838], ["O", 0.0008, 0.8211, 0.7563], ["N", 0.4466, 0.197, 0.7806], ["O", 0.5367, 0.0309, 0.5487], ["O", 0.6903, 0.5136, 0.6917], ["Pr", 0.0422, 0.6502, 0.8297], ["O", 0.9356, 0.5366, 0.7079], ["Pr", 0.8477, 0.1991, 0.4757], ["La", 0.8687, 0.1531, 0.8193], ["O", 0.7611, 0.7113, 0.5182], ["O", 0.2767, 0.0039, 0.5685], ["O", 0.2278, 0.7321, 0.7913], ["O", 0.6998, 0.6706, 0.8816], ["O", 0.2462, 0.2619, 0.9706], ["O", 0.947, 0.3721, 0.5072], ["La", 0.4939, 0.8668, 0.16], ["Pr", 0.813, 0.4197, 0.1895], ["O", 0.9945, 0.3409, 0.1636], ["O", 0.1967, 0.4894, 0.1068], ["Pr", 0.8521, 0.9622, 0.2168], ["La", 0.6222, 0.0783, 0.3503], ["La", 0.4277, 0.8666, 0.5004], ["Pr", 0.6965, 0.7108, 0.3164], ["N", 0.4933, 0.8269, 0.6889], ["Pr", 0.252, 0.6354, 0.9991], ["O", 0.2705, 0.7385, 0.5295], ["O", 0.2049, 0.2383, 0.5914], ["O", 0.423, 0.6147, 0.8496], ["Pr", 0.8686, 0.9094, 0.5753], ["O", 0.8619, 0.7765, 0.2226], ["O", 0.1749, 0.9929, 0.8306], ["Pr", 0.1706, 0.868, 0.666], ["N", 0.328, 0.9747, 0.1154], ["O", 0.4662, 0.9741, 0.3322], ["N", 0.698, 0.3262, 0.5195], ["Pr", 0.7955, 0.4951, 0.8652], ["N", 0.5379, 0.9332, 0.9344], ["La", 0.1833, 0.1714, 0.7957], ["N", 0.7946, 0.0126, 0.4089], ["N", 0.1621, 0.704, 0.2712], ["Pr", 0.4009, 0.807, 0.8642], ["O", 0.4132, 0.4217, 0.6311], ["O", 0.1738, 0.0386, 0.3098], ["Pr", 0.3963, 0.1487, 0.5928], ["O", 0.5028, 0.7408, 0.3584], ["O", 0.0109, 0.1939, 0.3626], ["Pr", 0.5585, 0.5939, 0.0116], ["O", 0.735, 0.8805, 0.7383]]}, "run_times": ["r²SCAN and HSE06 on the channel's crystal in our DFT code (4 atoms): 11 s on 16 vCPUs (Intel Xeon).", "melt, quench and vibrations of the glass with PET-MAD, 6 runs (92 atoms): 854 to 1,510 s each on 4 vCPUs (AMD EPYC, Intel Xeon).", "r²SCAN relaxation of the glass in our DFT code, 6 runs (92 atoms): 516 to 866 s each on 16 vCPUs (AMD EPYC, Intel Xeon).", "levels of the glass in our DFT code, once with HSE06 and twice with dielectric-dependent PBE0, 6 runs (92 atoms): 494 to 630 s each on 16 vCPUs (Intel Xeon).", "melt and quench of the insulator on the channel with PET-MAD, 10 runs (275 atoms): 688 to 1,567 s each on 16 vCPUs (AMD EPYC, Intel Xeon).", "r²SCAN relaxation of the stack in our DFT code, 10 runs (365 atoms): 787 to 1,278 s each on 16 vCPUs (AMD EPYC, Intel Xeon)."]}